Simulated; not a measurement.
{"material": "amorphous SiO₂/largely crystalline HfO₂ with an oxide layer of 75% Ac and 25% Eu", "family": "dipole layers between amorphous silica and largely crystalline hafnia", "design": {"dopant": "Eu", "codopant": "Ac", "share": 75}, "added_cations_1e14_per_cm2": {"Ac": 5.44, "Eu": 1.81}, "method": "Learned potentials made this structure. NEP89 quenched the two films, and PET-MAD relaxed them, and then, with every mass set to 25 u, melted the middle of the stack at 5000 K, held it at 3200 K for 4.5 ps, cooled it to 1400 K in 9 ps and then to 100 K, and relaxed it. r²SCAN in VASP at 420 eV (PAW, Γ point, dipole correction) then relaxed it for up to 12 steps, towards 0.12 eV/Å. Atoms tagged 0 stayed where the potentials put them, and those tagged 2 moved as one body. A threshold shift is the vacuum step of a blank, which is the same stack with a layer of HfO₂, less this stack's. The learned potential is poor for open 4f shells, so it melted Y in place of Eu, and only the DFT relaxation tells the two apart. There Eu is trivalent, with its 4f electrons held in the core, so their levels are left out of the gap. Our DFT code has no PAW file of Eu, Gd or Yb with 4f in the core, so VASP calculated these cells. The undoped ones are our DFT code's.", "check_against_measurements": "This method missed its check: for six elements, differences between mean shifts were 0.32 V off, where 0.25 was allowed and predicting no change gives 0.44. That supports a large change's direction, and not its size. The other quantities are unchecked. No measured shift was compared for Ac. No measured shift was compared for Eu.", "limits": "There is no silicon channel, gate metal or fixed charge, and the layer was put at the interface by hand. The potentials have no explicit long-range electrostatics. PET-MAD's energies favour large dipoles more than r²SCAN's do, so it probably exaggerates differences between layers. The slab's free faces can set its gap. The melt's height is fixed by an assumed volume for each oxide, which the added thickness mostly repeats.", "note": "This is one small glass. Its step scatters from glass to glass by 0.6 to 1.2 V, depending on the layer, so only the mean of many is a prediction. A state's shares are of its weight inside VASP's PAW spheres, and another division would give other shares.", "zero_of_the_shifts": "The blank only adds HfO₂ to HfO₂, which should shift nothing, yet its vacuum step lies 0.26 ± 0.05 V from that of the stack with no layer, for an unknown cause. So the zero of these shifts is unsure by about that much, and those from the blank were mostly more negative than the measured ones.", "threshold_shift_of_all_cells_V": {"mean": -0.591, "standard_error": 0.068, "cells": 127, "mean_from_the_stack_with_no_layer": -0.326}, "r2SCAN": {"vacuum_step_hafnia_less_silica_eV": -1.533, "slab_gap_eV": 4.042, "highest_filled_state_shares": {"Si": 0.0, "O": 0.92, "Hf": 0.05, "Ac": 0.02, "Eu": 0.01}, "lowest_empty_state_shares": {"Si": 0.0, "O": 0.15, "Hf": 0.84, "Ac": 0.0, "Eu": 0.0}, "threshold_shift_V": -0.262, "largest_force_left_eV_per_angstrom": 0.105, "dopants": {"Ac": {"effective_coordination_number": 5.96, "oxygen_bond_angstrom": 2.549, "share_of_its_oxygens_on_Si": 0.25, "share_of_its_oxygens_on_Hf": 0.72}, "Eu": {"effective_coordination_number": 5.67, "oxygen_bond_angstrom": 2.348, "share_of_its_oxygens_on_Si": 0.18, "share_of_its_oxygens_on_Hf": 0.73}}, "Si_O_Si_bridges": 45, "oxygens_on_one_Si": 6, "O_O_bonds": 0}, "structure_from_the_learned_potentials": {"cell_angstrom": [10.5, 10.5, 30.0], "elements": "Si O O Si O O Si O O O O O O O O O O O Si Si O Si O O O O Si Si O O Si O O Si Si O Si O Si Si O O O O Si Si O O O O O O O Si Si O O O Si Si Si O O Si O O O Si O O O Si O O O O Hf O O O O Hf O O O O Hf O O O O O O Hf O Hf O O Hf O O O O Hf Hf Hf Hf Hf O Hf Hf Hf Hf O Hf Hf Hf O Hf O O O O Hf O Hf O O O O O O O O O O Hf O O Hf O Hf O O Ac O Ac O O O O Ac Ac O O O O O Eu Ac O Eu O Ac", "tags": "00100110100011011001000010011011101100100111100001101101110010010111010111121121111211222212122221221222112121112122112211122111221212221122211211111111111111111111", "positions_angstrom": [[9.808, 4.388, 6.238], [6.827, 3.411, 8.032], [9.742, 6.942, 12.327], [0.954, 9.727, 6.685], [6.502, 7.398, 5.689], [5.066, 6.827, 10.001], [3.016, 4.511, 9.461], [2.878, 5.903, 8.594], [8.574, 7.567, 10.033], [0.759, 0.532, 5.7], [5.803, 4.938, 6.241], [9.678, 7.114, 7.693], [5.865, 4.57, 14.514], [7.945, 5.38, 18.484], [9.866, 4.404, 7.853], [3.084, 8.266, 9.672], [6.816, 3.411, 16.724], [4.779, 7.23, 7.526], [6.358, 0.833, 6.673], [8.837, 0.492, 11.432], [8.28, 4.0, 5.844], [10.03, 7.358, 6.13], [0.396, 3.266, 5.745], [7.738, 0.859, 7.572], [6.224, 4.519, 10.321], [0.888, 8.255, 6.004], [6.811, 3.658, 6.435], [9.989, 7.167, 10.743], [5.554, 2.121, 12.816], [4.859, 0.7, 7.39], [10.481, 4.379, 9.357], [2.438, 7.486, 12.378], [4.639, 0.162, 11.359], [3.263, 0.778, 7.824], [5.825, 3.354, 9.282], [3.655, 4.879, 10.984], [3.914, 7.117, 8.87], [10.159, 9.804, 7.707], [5.847, 1.215, 11.515], [6.037, 6.415, 6.885], [4.265, 3.652, 8.851], [2.656, 1.897, 11.935], [6.0, 1.975, 10.086], [1.54, 3.84, 9.448], [5.182, 5.565, 10.959], [0.844, 1.93, 6.55], [7.196, 6.24, 8.043], [6.655, 10.052, 5.692], [10.175, 5.834, 5.563], [7.247, 0.44, 11.821], [0.03, 5.828, 10.039], [2.39, 1.992, 7.113], [2.185, 9.93, 11.525], [3.117, 0.671, 11.025], [7.415, 8.677, 6.087], [9.634, 9.848, 12.136], [9.501, 3.595, 10.425], [3.084, 0.93, 9.422], [9.21, 0.554, 8.219], [8.287, 7.394, 8.462], [9.184, 3.492, 12.009], [6.299, 2.237, 5.829], [8.869, 8.301, 5.442], [2.166, 8.368, 11.044], [10.222, 1.77, 7.75], [7.668, 3.878, 12.552], [9.303, 1.892, 12.318], [6.828, 5.069, 13.347], [7.6, 8.695, 7.729], [9.045, 0.595, 9.833], [2.43, 9.941, 7.353], [9.651, 5.946, 13.592], [7.639, 7.705, 16.702], [1.819, 3.239, 17.972], [6.274, 5.156, 20.881], [6.3, 9.0, 24.546], [0.482, 2.171, 16.896], [10.078, 8.808, 17.235], [2.802, 9.003, 24.548], [6.276, 0.127, 20.961], [9.924, 4.114, 17.05], [0.984, 6.543, 20.269], [6.644, 2.111, 19.107], [4.547, 6.598, 22.544], [3.644, 6.747, 16.531], [6.504, 0.418, 16.646], [4.545, 2.6, 24.12], [9.798, 6.562, 24.505], [1.048, 9.322, 22.735], [2.798, 3.748, 24.558], [9.025, 1.699, 16.919], [6.296, 1.307, 24.491], [4.438, 6.516, 19.328], [2.799, 10.437, 23.015], [1.041, 1.352, 22.535], [6.3, 10.438, 23.018], [4.544, 1.347, 22.535], [8.062, 5.908, 14.049], [9.8, 10.442, 23.021], [9.8, 9.005, 24.553], [9.903, 5.343, 20.905], [4.55, 9.32, 22.729], [8.049, 1.351, 22.539], [4.55, 7.854, 24.125], [10.275, 9.469, 19.188], [8.002, 1.014, 20.291], [1.046, 2.6, 24.125], [5.375, 1.956, 17.367], [6.293, 3.748, 24.548], [8.146, 9.658, 16.778], [8.352, 3.315, 18.038], [2.631, 4.97, 17.295], [8.051, 7.854, 24.126], [2.699, 0.288, 20.942], [6.297, 5.188, 23.024], [2.797, 5.189, 23.031], [4.464, 4.58, 20.104], [4.449, 4.224, 18.037], [1.049, 7.856, 24.13], [9.797, 1.309, 24.496], [6.917, 7.825, 20.272], [3.783, 2.74, 20.283], [8.342, 10.164, 18.802], [9.799, 5.192, 23.032], [8.052, 6.6, 22.543], [5.05, 7.812, 20.64], [1.222, 1.672, 15.169], [3.966, 0.897, 18.267], [8.049, 4.074, 22.738], [8.053, 9.323, 22.733], [2.625, 5.243, 20.824], [2.799, 6.561, 24.501], [9.224, 2.566, 19.726], [2.794, 1.306, 24.486], [1.048, 4.075, 22.743], [6.302, 6.558, 24.496], [8.078, 6.242, 20.344], [8.716, 10.29, 14.986], [4.544, 4.071, 22.733], [8.047, 2.602, 24.125], [9.796, 3.751, 24.557], [4.455, 0.806, 20.282], [1.491, 8.415, 19.704], [1.045, 6.603, 22.547], [5.98, 5.857, 16.721], [0.85, 0.57, 18.298], [0.461, 10.162, 14.006], [9.615, 7.422, 19.508], [4.403, 9.268, 19.587], [0.648, 8.221, 10.5], [10.091, 4.442, 13.004], [2.86, 9.18, 17.684], [3.397, 2.979, 13.873], [2.408, 4.739, 15.365], [5.839, 5.94, 12.384], [1.221, 6.062, 18.276], [4.691, 2.049, 15.526], [9.82, 0.08, 20.865], [2.328, 6.943, 14.548], [1.257, 2.267, 20.294], [0.038, 6.482, 14.831], [9.66, 6.542, 17.212], [2.039, 8.863, 15.357], [7.216, 1.814, 14.648]]}, "structure_after_r2SCAN": {"cell_angstrom": [10.5, 10.5, 30.0], "elements": "Si O O Si O O Si O O O O O O O O O O O Si Si O Si O O O O Si Si O O Si O O Si Si O Si O Si Si O O O O Si Si O O O O O O O Si Si O O O Si Si Si O O Si O O O Si O O O Si O O O O Hf O O O O Hf O O O O Hf O O O O O O Hf O Hf O O Hf O O O O Hf Hf Hf Hf Hf O Hf Hf Hf Hf O Hf Hf Hf O Hf O O O O Hf O Hf O O O O O O O O O O Hf O O Hf O Hf O O Ac O Ac O O O O Ac Ac O O O O O Eu Ac O Eu O Ac", "tags": "00100110100011011001000010011011101100100111100001101101110010010111010111121121111211222212122221221222112121112122112211122111221212221122211211111111111111111111", "positions_angstrom": [[9.808, 4.388, 6.238], [6.827, 3.411, 8.032], [9.749, 6.902, 12.283], [0.954, 9.727, 6.685], [6.502, 7.398, 5.689], [5.053, 6.822, 10.007], [3.025, 4.511, 9.472], [2.878, 5.903, 8.594], [8.562, 7.566, 10.027], [0.759, 0.532, 5.7], [5.803, 4.938, 6.241], [9.678, 7.114, 7.693], [5.901, 4.469, 14.403], [8.372, 5.209, 18.255], [9.866, 4.404, 7.853], [3.1, 8.318, 9.57], [7.184, 3.265, 16.477], [4.779, 7.23, 7.526], [6.358, 0.833, 6.673], [8.873, 0.383, 11.395], [8.28, 4.0, 5.844], [10.03, 7.358, 6.13], [0.396, 3.266, 5.745], [7.738, 0.859, 7.572], [6.221, 4.484, 10.312], [0.888, 8.255, 6.004], [6.811, 3.658, 6.435], [9.987, 7.152, 10.709], [5.657, 2.033, 12.69], [4.859, 0.7, 7.39], [10.49, 4.344, 9.344], [2.473, 7.424, 12.188], [4.652, 0.068, 11.282], [3.263, 0.778, 7.824], [5.821, 3.322, 9.274], [3.678, 4.87, 10.992], [3.914, 7.117, 8.87], [10.159, 9.804, 7.707], [5.889, 1.099, 11.413], [6.037, 6.415, 6.885], [4.265, 3.652, 8.851], [2.689, 1.866, 11.865], [6.011, 1.904, 10.003], [1.556, 3.835, 9.425], [5.208, 5.555, 10.956], [0.844, 1.93, 6.55], [7.196, 6.24, 8.043], [6.655, 10.052, 5.692], [10.175, 5.834, 5.563], [7.27, 0.284, 11.713], [-0.024, 5.778, 10.04], [2.39, 1.992, 7.113], [2.168, 9.899, 11.444], [3.136, 0.63, 10.987], [7.415, 8.677, 6.087], [9.706, 9.727, 12.019], [9.539, 3.48, 10.356], [3.093, 0.93, 9.402], [9.21, 0.554, 8.219], [8.287, 7.394, 8.462], [9.22, 3.398, 11.932], [6.299, 2.237, 5.829], [8.869, 8.301, 5.442], [2.159, 8.353, 10.917], [10.222, 1.77, 7.75], [7.711, 3.834, 12.424], [9.296, 1.799, 12.271], [6.893, 4.986, 13.277], [7.6, 8.695, 7.729], [9.058, 0.578, 9.809], [2.43, 9.941, 7.353], [9.736, 5.852, 13.502], [7.969, 7.63, 16.569], [2.192, 3.077, 17.736], [6.769, 4.937, 20.627], [6.792, 8.817, 24.257], [0.823, 2.047, 16.671], [10.427, 8.718, 16.992], [3.293, 8.82, 24.259], [6.767, -0.036, 20.704], [10.278, 3.922, 16.774], [1.412, 6.408, 20.003], [7.043, 1.987, 18.908], [5.038, 6.415, 22.255], [3.977, 6.576, 16.342], [6.822, 0.295, 16.541], [5.036, 2.417, 23.831], [10.29, 6.378, 24.216], [1.54, 9.139, 22.446], [3.29, 3.565, 24.269], [9.388, 1.499, 16.703], [6.787, 1.124, 24.202], [5.006, 6.3, 19.023], [3.29, 10.254, 22.726], [1.532, 1.169, 22.246], [6.792, 10.255, 22.729], [5.036, 1.164, 22.245], [8.156, 5.774, 14.024], [10.291, 10.259, 22.732], [10.292, 8.822, 24.264], [10.361, 5.182, 20.649], [5.041, 9.137, 22.44], [8.54, 1.168, 22.25], [5.042, 7.671, 23.836], [10.69, 9.324, 18.918], [8.467, 0.898, 20.042], [1.537, 2.417, 23.836], [5.691, 1.913, 17.204], [6.785, 3.566, 24.259], [8.459, 9.577, 16.615], [8.72, 3.142, 17.765], [2.994, 4.825, 17.105], [8.543, 7.671, 23.836], [3.214, 0.067, 20.694], [6.788, 5.005, 22.735], [3.289, 5.006, 22.741], [4.942, 4.379, 19.857], [4.826, 3.998, 17.806], [1.541, 7.673, 23.841], [10.288, 1.126, 24.206], [7.367, 7.639, 20.078], [4.251, 2.563, 20.065], [8.768, 10.034, 18.618], [10.29, 5.008, 22.742], [8.543, 6.417, 22.254], [5.501, 7.627, 20.347], [1.542, 1.52, 14.962], [4.339, 0.779, 18.088], [8.541, 3.891, 22.449], [8.544, 9.14, 22.444], [3.133, 5.129, 20.543], [3.29, 6.378, 24.212], [9.663, 2.422, 19.427], [3.286, 1.124, 24.197], [1.539, 3.892, 22.454], [6.793, 6.375, 24.206], [8.543, 6.069, 20.088], [8.913, 10.137, 14.786], [5.035, 3.888, 22.444], [8.538, 2.419, 23.836], [10.287, 3.568, 24.268], [4.95, 0.623, 20.025], [1.917, 8.257, 19.418], [1.536, 6.42, 22.258], [6.336, 5.782, 16.584], [1.246, 0.419, 18.047], [0.666, 9.976, 13.867], [10.044, 7.298, 19.325], [4.923, 9.098, 19.295], [0.656, 8.168, 10.357], [10.143, 4.355, 12.898], [3.292, 9.088, 17.404], [3.559, 2.83, 13.83], [2.551, 4.613, 15.238], [5.935, 5.945, 12.345], [1.595, 5.881, 18.071], [4.98, 1.844, 15.403], [10.292, -0.056, 20.611], [2.608, 6.77, 14.344], [1.726, 2.052, 20.001], [0.212, 6.376, 14.668], [10.005, 6.428, 16.96], [2.345, 8.707, 15.154], [7.394, 1.607, 14.467]]}, "run_times": ["melt and quench of 2 cells with the learned potential PET-MAD, 64 runs (164 atoms): 3,180 to 7,196 s each on 4 vCPUs (AMD EPYC).", "r²SCAN relaxation in VASP, 128 runs (164 atoms): 1,221 to 12,076 s each on 16 vCPUs (AMD EPYC, Intel Xeon).", "HSE06 single point in VASP, 4 runs (164 atoms): 1,514 to 2,201 s each on 16 vCPUs (AMD EPYC)."]}